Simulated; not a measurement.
{"what": "The passage of one Ne atom from the gas through monolayer 1H-MoTe₂ with one Te vacancy in the upper face.", "series": ["Gases through monolayer 1H-MoTe₂ with one Te vacancy in the upper face (the gas changes)", "Ne through openings in monolayer 1H-MoTe₂ (the opening changes)", "Ne through sheets with one chalcogen vacancy in the upper face (the sheet changes)"], "method": "Plane-wave PAW DFT in VASP 6.6.1, with Gaussian smearing of 0.01 eV, and a correction of the energy for the cell's dipole. Structures, and every value that names no other method, are from r²SCAN+rVV10 on Γ alone, at its own lattice constant. Structures, paths and vibrations are on quicker settings (450 eV, coarser grids and softer datasets), and the values under energies are single points at 500 eV. At each minimum and top the next lower total moment was tried too. So was the next higher, if the free guest and the empty sheet have that much, if moments were opposed, or if the gap for turning a spin was under 1.2 eV. Where a low-lying state had two or more unpaired electrons on separate atoms, one start with those opposed was tried as well. The values of HSE06+D3(BJ), rev-vdW-DF2, RPBE+D3(0) are single points at those structures, from r²SCAN+rVV10's lowest spin state and any of another total within 0.4 eV, and not their own minima or saddles. D3 is added by the library dftd3, with no three-body term. Each value under energies includes the change that r²SCAN+rVV10 gave on a shifted 2×2 k-mesh. The periodic cell is neutral, with one guest, and the sheet free-standing, with no substrate or field. Spin is collinear, with no spin–orbit coupling. Energies are static, with no zero-point or thermal terms, except where they say so.", "search": "The learned potential PET-MAD-S 1.6 proposed the structures. It relaxed the gas from 36 random places and turns within the sheet, each at a fixed height and within 2.2 Å of the defect's middle, and from ten above it. From 6 of the lowest of those in which the gas and the sheet stayed whole, it pulled the gas out to both sides, which gave no whole way through. For its well, r²SCAN+rVV10 also relaxed the gas from just over that middle. Minima were relaxed in r²SCAN+rVV10 with every atom free and the cell fixed. No way was tried on which the gas comes out in pieces or changes atoms with the sheet, and reactions weren't searched for, so a lower route or minimum may exist.", "lab_check": "This kind missed four of its five marks against measurements, in r²SCAN+rVV10, one of them only for want of two rates. The barriers out of bilayer silica's cage for Ar, Kr and Xe are 1% under, 11% over and 22% over those that we infer from release temperatures on Ru (Zhong et al., Adv. Funct. Mater. 29, 1806583), so their rise from Ar to Xe is 57% too steep. Ten wells on graphene are 19% deeper in all than values scaled from graphite's, and neon's twice as deep. Three wells' heights are within 4%. Of twelve measured limits on rates through perfect sheets, ten are met, and for two we have no rate. We found no measured barrier for a known vacancy, boundary or hole, so those are unchecked.", "known_errors": "The search can miss a lower path or minimum. Eight random cases were searched again, harder and from another seed: seven gave the same within 2 meV, and one a top 16% higher. In cells 1.8 times as large, three cases on graphene and h-BN had tops and wells within 7%. The other functionals are at the main one's lattice constant, so part of their spread is strain. In graphene and h-BN, RPBE gains about 0.8 eV for each Å by which the sheet's bonds lengthen in all, which can be most of a low barrier, and rev-vdW-DF2 a third of that. On the chalcogenides that turns the relaxations' noise into up to 0.01 eV, or all of helium's well. ", "definitions": "Energies count from the free, relaxed gas and the empty sheet, unless they say otherwise. The path runs from above the sheet to below it. A height is that of the gas's centre of mass over the sheet's middle plane, as that lies about the opening. A well is a minimum in which the gas is whole, and none of its atoms lies within 1.2 times their covalent radii's sum of one of the sheet's. A minimum that fails that test counts as bonded, but for a noble gas's. The energy that is simply called the well's is that of the lowest before the path's first hump, or where the faces are alike, of any deeper one after its last, whose mirror image would come first. One within the opening is any between the first and last humps, and can lie outside the sheet. The contacts are the shortest, and the tightest for the atoms' covalent radii, and needn't be whole shells. An element's widening is the mean move, away from the gas and within the sheet's plane, of its atom that is nearest to the gas and any up to 0.3 Å further.", "empty_sheet": {"cell": "Mo21Te41", "lattice_constant_A": 3.545, "faces_are_alike": false, "widest_straight_channel_radius_to_the_nuclei_A": 1.94, "cell_moment_muB": 0, "gap_between_the_cells_levels_at_Γ_eV": {"r²SCAN+rVV10": 0.98, "HSE06+D3(BJ)": 1.37}, "about": "It was relaxed from the lowest form that an earlier search, in our DFT code, had found from starts near the plain cut. One whose atoms have hopped to other sites could be lower.", "largest_move_as_the_opening_relaxed_A": 0.21}, "free_gas": {"moment_muB": 0}, "outcome": "There is no barrier to give, as the learned potential found no way on which the gas came through whole and left the sheet's atoms in their places. DFT didn't test that.", "energies": {"well_over_the_free_gas_eV": {"r²SCAN+rVV10": -0.088, "HSE06+D3(BJ)": -0.058, "rev-vdW-DF2": -0.054, "RPBE+D3(0)": -0.06}}, "agreement": {"well_over_the_free_gas": "The 4 functionals span 0.034 eV (39% of r²SCAN+rVV10's value), and agree on the sign."}, "well": {"height_A": 3.81, "from_the_axis_A": 0.02, "closest_contacts_A": ["Ne to Te 3.88", "Ne to Te 3.89", "Ne to Te 3.90", "Ne to Te 3.90", "Ne to Te 3.90", "Ne to Te 3.92"], "bader_charge_e": -0.03, "largest_move_of_a_sheet_atom_A": 0.01, "cell_moment_muB": 0, "gap_between_the_cells_levels_at_Γ_eV": {"r²SCAN+rVV10": 0.97, "HSE06+D3(BJ)": 1.37}}, "structures": {"about": "Cartesian positions in Å, from r²SCAN+rVV10, of the guest and then of 24 of the sheet's atoms about its way.", "cell": [[15.951, 3.07, 0.0], [-10.634, 12.279, 0.0], [0.0, 0.0, 18.0]], "empty": ["Mo -1.62 0.95 -0.09", "Te 0.00 0.00 -2.00", "Mo -3.53 4.07 0.01", "Te -1.71 2.95 1.76", "Te -1.78 3.03 -1.82", "Mo 3.49 -2.02 -0.03", "Mo 1.63 0.93 -0.09", "Te 3.41 0.00 1.76", "Te 3.52 0.03 -1.82", "Mo 0.00 4.03 -0.03", "Te 1.71 2.94 1.76", "Te 1.79 3.02 -1.81", "Mo 5.29 1.02 0.01", "Mo 3.53 4.06 0.02", "Mo -3.49 -2.02 -0.03", "Te -1.70 -2.96 1.76", "Te -1.73 -3.06 -1.82", "Mo -5.28 1.03 0.02", "Te -3.40 0.01 1.76", "Te -3.51 0.03 -1.81", "Mo 1.75 -5.09 0.02", "Mo -0.01 -1.88 -0.09", "Te 1.69 -2.95 1.76", "Te 1.73 -3.06 -1.81"], "well": ["Ne 0.01 0.02 3.66", "Mo -1.62 0.95 -0.09", "Te 0.00 0.00 -2.01", "Mo -3.53 4.07 0.01", "Te -1.71 2.95 1.76", "Te -1.79 3.03 -1.82", "Mo 3.49 -2.02 -0.03", "Mo 1.63 0.93 -0.10", "Te 3.41 0.00 1.76", "Te 3.52 0.03 -1.82", "Mo 0.00 4.03 -0.03", "Te 1.71 2.94 1.76", "Te 1.79 3.03 -1.81", "Mo 5.29 1.02 0.01", "Mo 3.53 4.06 0.02", "Mo -3.49 -2.02 -0.03", "Te -1.70 -2.95 1.76", "Te -1.73 -3.06 -1.82", "Mo -5.28 1.03 0.02", "Te -3.40 0.01 1.76", "Te -3.51 0.04 -1.81", "Mo 1.75 -5.09 0.02", "Mo -0.01 -1.88 -0.09", "Te 1.69 -2.95 1.76", "Te 1.73 -3.06 -1.81"]}, "run_times": ["r²SCAN+rVV10 relaxations of the perfect sheet's unit in VASP, at eight lattice constants (3 atoms): 401 s on 32 vCPUs (AMD EPYC).", "r²SCAN+rVV10 relaxation in VASP, with any trials of other spin states, 4 runs (62 to 63 atoms): 1,278 to 1,732 s each on 32 vCPUs (AMD EPYC, Intel Xeon).", "a search for resting places and paths, by the learned potential PET-MAD-S 1.6 (63 atoms): 276 s on 8 vCPUs (AMD EPYC).", "single points in VASP, with any trials of other spin states, by r²SCAN+rVV10, rev-vdW-DF2, RPBE+D3(0), 2 runs (62 to 63 atoms): 6,462 to 7,144 s each on 16 vCPUs (AMD EPYC).", "single points in VASP, with any trials of other spin states, by r²SCAN+rVV10, HSE06+D3(BJ), 2 runs (62 to 63 atoms): 3,727 to 7,842 s each on 32 vCPUs (AMD EPYC).", "single points in VASP, with any trials of other spin states, by r²SCAN+rVV10, rev-vdW-DF2, RPBE+D3(0) (1 atoms): 205 s on 8 vCPUs (Intel Xeon).", "single points in VASP, with any trials of other spin states, by r²SCAN+rVV10, HSE06+D3(BJ) (1 atoms): 143 s on 8 vCPUs (Intel Xeon).", "single points in VASP, with any trials of other spin states, by r²SCAN+rVV10 (1 atoms): 58 s on 8 vCPUs (AMD EPYC)."]}